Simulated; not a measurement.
{"formula": "BaBiSbO6", "space_group": "P-31c", "property": "Mössbauer parameters", "of": {"nucleus": "121Sb"}, "method": {"name": "r²SCAN", "program": "dft", "known_error": "In our tests its isomer shifts missed 16 measured ones by 0.5 mm/s on average, and its quadrupole couplings missed 83 measured ones of various elements, three of them Sb's, by 10% in the median."}, "notes": ["The parameters are for atoms at rest. Velocities are for the γ ray of 37.13 keV. The coupling is eQVzz, for the ground level's tabulated quadrupole moment Q of −543 mb (Stone, IAEA, INDC(NDS)-0833, 2021).", "The isomer shift is against InSb, from the density at the nucleus by a straight line that is fitted to the measured shifts of 16 sites. In our tests that line put InSb itself at +0.47 mm/s, and not at zero. How well it ranks similar crystals hasn't been tested.", "Spin–orbit coupling is left out, which can move the gradients at and beside Bi and Sb. In our tests it moved some heavy elements' by next to nothing, and Bi's in Bi₂Se₃ by over half.", "The remaining notes are on the crystal's structure and ground state.", "The gap in r²SCAN is typically 20 to 30% too narrow, by our tests."], "values": {"sites": {"Sb": {"isomer_shift_mm_per_s": 7.78, "quadrupole_coupling_mm_per_s": -0.98, "Vzz_1e21_V_per_m2": 2.22, "asymmetry": 0, "Vzz_axis": "along c"}}}, "structure": {"cell": {"a": 5.469, "c": 11.574}, "sites": [["Ba", "2b", 0, 0, 0], ["Bi", "2c", "1/3", "2/3", 0.25], ["Sb", "2d", "2/3", "1/3", 0.25], ["O", "12i", 0.0149, 0.39, 0.6507]], "relaxed_in": "r²SCAN", "starting_structure": "a calculated one from the Alexandria database"}, "ground_state": {"method": "r²SCAN", "program": "dft", "energy_above_hull_meV_per_atom": 3, "magnetic_order": "none"}, "notes_on_the_results": {"notes": ["By Löwdin's projections, Sb's valence shell holds 1.00 s and 1.77 p electrons, of which the p orbital along the axis of Vzz holds 0.58 electrons, and the two across it 0.59 each on average. These counts move charge from anions to cations, so they compare only between sites with like neighbours, and to about 0.03 electron. In our tests an imbalance of under 0.2 electron followed the gradient poorly. In a few test crystals an s electron was worth about −19 mm/s of shift, and a p electron +1."]}, "run_times": {"this_property": ["r²SCAN single point with electric field gradients (18 atoms, 196 k-points): 15 s on 4 vCPUs (AMD EPYC).", "r²SCAN single point (18 atoms, 196 k-points): 21 s on 4 vCPUs (AMD EPYC).", "Together these used 2.4 vCPU-minutes."]}}